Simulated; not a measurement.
{"formula": "Zr5Ge3", "space_group": "P6_3/mcm", "property": "pair of antisites", "of": {"defect": "Ge and Zr on each other's sites", "ends_as": "another defect, in which an exchanged atom lies far from the site that it was given", "charge": 0}, "method": {"name": "r²SCAN supercell, relaxed in a fixed cell", "program": "dft", "known_error": "It wasn't checked against measurement; in seven tests a larger cell changed it by up to 0.34 eV, and may change it by more where the two atoms aren't neighbours or leave their sites."}, "notes": ["Two nearby atoms of unlike elements, from among Ge and Zr, were exchanged in a supercell of 48 atoms that repeats every 9.8 Å, and all atoms were relaxed in the fixed cell.", "An element's sites are numbered in the order in which the structure lists them."], "values": {"energy_to_exchange_two_nearby_atoms_eV": 5.05}, "structure": {"cell": {"a": 8.085, "c": 5.613}, "sites": [["Zr", "4d", "1/3", "2/3", 0], ["Zr", "6g", 0.2541, 0, 0.25], ["Ge", "6g", 0.6126, 0, 0.25]], "relaxed_in": "r²SCAN", "starting_structure": "a calculated one from the Materials Project"}, "ground_state": {"method": "r²SCAN", "program": "dft", "energy_above_hull_meV_per_atom": 0, "magnetic_order": "none"}, "notes_on_the_results": {"notes": ["The cheapest pair that stays exchanged is Ge–Zr2 (2.76 Å), whose exchange takes 5.05 eV.", "The exchanged Ge ends 2.0 Å from the site that it was given, so the energy is that of what the swap turns into, and not of a plain pair of antisites. The distances that shorten by 0.4 Å or more, to under 3.6 Å, are 4 Ge–Zr from 3.52 to 2.65 Å and 1 Ge–Zr from 4.98 to 2.92 Å. One Ge atom moves by 2.0 Å.", "A learned potential (PET-OMat) gave DFT its first guesses. It also pushed the atoms around this pair to look for other minima, and the lowest that it reached in that way led DFT to the form that counts. Also relaxed: Ge–Zr2 (2.76 Å) from its first guess, 0.06 eV higher; Ge–Zr1 (2.87 Å), 0.10 eV higher. Ge–Zr2 (2.90 Å) and Ge–Zr2 (3.01 Å) don't count, since in that potential one of the two atoms goes back to its own site."]}, "run_times": {"this_property": ["The learned potential PET-OMat, relaxations of a supercell with an antisite pair (48 atoms, 4 defect positions): 38 s on 16 vCPUs (AMD EPYC).", "r²SCAN relaxation in a fixed cell, 4 runs (48 atoms, 3×3×3 k-mesh): from 3.6 min (4 steps) to 9.6 min (6 steps) on 16 vCPUs, summing to 24 min.", "r²SCAN single point, 10 runs: from 53 s (16 atoms, 525 k-points) to 23 min (48 atoms, 175 k-points) on 16 vCPUs, summing to 69 min.", "r²SCAN single point (16 atoms, 81 k-points): 23 s on 4 vCPUs (Intel Xeon).", "Together these used 25 vCPU-hours.", "Its runs, timed or not, include those on the perfect crystal."]}}